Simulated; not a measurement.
{"formula": "SrLu2F8", "space_group": "C2/m", "property": "lattice thermal conductivity", "of": {"temperature_K": 300}, "method": {"name": "harmonic phonons by finite displacements in r²SCAN", "program": "Our DFT code for the forces and phonopy 4.13 for the interpolation, with our own scripts for the force constants and sums", "known_error": "In our tests of r²SCAN, 11 of 136 crystals with a measured structure had an imaginary mode, and in 7 crystals whose lowest mode was at 20i to 73i cm⁻¹, VASP's lay within 9 cm⁻¹ of it."}, "notes": ["Wavevectors q are in the reciprocal axes of the conventional cell. After ≡ comes the shortest equivalent one.", "The remaining notes are on the crystal's structure and ground state.", "r²SCAN puts Lu's filled 4f levels above fluorine's 2p band, so a fluoride's gap can be too narrow in r²SCAN. In our tests two Lu fluorides' gaps lay 1.2 to 1.3 eV under those with Y in place of Lu, against 0.2 to 0.3 in HSE06.", "The gap of a halide in r²SCAN is typically 25 to 35% too narrow, by our tests."], "caution": "Some of these results are doubtful; see the notes after them.", "values": {"conductivity_W_per_m_K": null}, "structure": {"cell": {"a": 6.796, "b": 10.099, "c": 4.153, "beta": 101.27}, "sites": [["Sr", "2a", 0, 0, 0], ["Lu", "4h", 0, 0.3224, 0.5], ["F", "4g", 0, 0.2509, 0], ["F", "4i", 0.3833, 0, 0.2103], ["F", "8j", 0.1888, 0.1363, 0.5709]], "relaxed_in": "r²SCAN", "starting_structure": "a calculated one, made by putting other elements into a structure from the Materials Project or the Crystallography Open Database and relaxing it with the learned potential PET-OMat"}, "ground_state": {"method": "r²SCAN", "program": "our DFT code", "energy_above_hull_meV_per_atom": 10, "magnetic_order": "none"}, "notes_on_the_results": {"notes": ["No conductivity was calculated, since the Boltzmann equation needs every phonon to be real.", "There are imaginary modes at 1 of the 6 wavevectors that were calculated. The lowest calculated mode is 30i cm⁻¹ at q = (1, 0, 1/2) ≡ (0, 1, 1/2). It has 86% of its kinetic energy on F and 14% on Sr. F moves furthest. So the crystal would distort at 0 K, unless zero-point motion prevents it. Heat can make such a structure stable, which harmonic phonons can't show."]}, "run_times": {"this_property": ["Our DFT code, r²SCAN single point, 90 runs: from 16 s (11 atoms, 96 k-points) to 77 s (22 atoms, 48 k-points) on 4 vCPUs (Intel Xeon), summing to 66 min.", "Our DFT code, r²SCAN DFPT permittivity and Born charges with their ground state (11 atoms, 80 k-points, further k-points of its own for the field's response): 6 s on 16 vCPUs (AMD EPYC).", "phonopy, phonon spectrum and thermal properties from given force constants (11 atoms): 10 s on 4 vCPUs (Intel Xeon).", "phonopy, phonon density of states from given force constants (11 atoms): 4 s on 4 vCPUs (Intel Xeon).", "Together these used 4.5 vCPU-hours."]}}